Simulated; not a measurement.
{"formula": "Mg2AsN3", "space_group": "Cmc2_1", "property": "point defect", "of": {"defect": "N vacancy", "site": ["N", "8b", 0.1494, 0.1884, 0.4138]}, "method": {"name": "HSE06 supercell at one k-point, with the atoms held where r²SCAN left them after a search in PBEsol, and corrected for its size", "program": "VASP 6.6.1, with our DFT code for the band gap and the permittivities, and pydefect 0.10.1 for the correction", "known_error": "Seven anion vacancies' levels were 0.5 eV from measured ones on average."}, "notes": ["Charges from +3 to −1 were calculated, in a supercell of 72 atoms whose images lie 9.9 Å apart. There, at one mean-value k-point, away from Γ, VASP relaxed twelve defect structures with PBEsol, and then, with r²SCAN, the best at each charge that the defect held. A relaxation stops, often at its first step in the second functional, once it is predicted to gain under 4 meV more in the first or 8 meV in the second, and that gain is counted. One that runs out of steps may have up to 50 meV left. The size correction (after Kumagai and Oba) uses a static permittivity of 7.6 to 10.5 by axis. Of two sites it is on the one that is lowest at a charge of +3, by 0.61 eV in PBEsol. Its other charges were started only there, and on another site its levels may differ.", "VASP then ran HSE06 on six of the defect's structures and on the perfect cell, with the atoms held. Those are the states that were stable in r²SCAN or might become so, and the hybrid hasn't tested any other charge. The valence-band top is the perfect cell's highest level, moved by r²SCAN's step from its k-point to the true top, and the gap of 4.1 eV is HSE06's by our DFT code.", "The remaining notes are on the crystal's structure and ground state.", "The gap in r²SCAN is typically 20 to 30% too narrow, by our tests."], "caution": "Some of these results are doubtful; see the notes after them.", "values": {"host_band_gap_eV": 4.1, "stable_charges": [1, 0], "further_charges_may_be_stable": true, "transition_levels": [{"charges": "+1/0", "above_valence_band_eV": 3.47, "below_conduction_band_eV": 0.63}]}, "structure": {"cell": {"a": 9.93, "b": 5.745, "c": 5.036}, "sites": [["Mg", "8b", 0.1661, 0.163, 0], ["As", "4a", 0, 0.3334, 0.5005], ["N", "4a", 0, 0.3675, 0.8674], ["N", "8b", 0.1494, 0.1884, 0.4138]], "relaxed_in": "r²SCAN", "starting_structure": "a calculated one, made by putting other elements into a structure from the Materials Project or the Crystallography Open Database and relaxing it with the learned potential PET-OMat"}, "ground_state": {"method": "r²SCAN", "program": "our DFT code", "energy_above_hull_meV_per_atom": 0, "magnetic_order": "none"}, "notes_on_the_results": {"notes": ["As the Fermi level rises through the gap, the defect's charge seems to go from +1 to 0. (+1/0) lies 3.47 eV above the valence-band top and 0.63 eV below the conduction-band bottom. No negative state was found to be stable in the gap (but no starting structure put a second electron into the first one's distortion).", "Counting from the valence-band top, the study from r²SCAN's energies, in the same gap, has (+2/+1) at 0.12 eV; (+1/0) at 3.29 eV. That study's energy at a charge of 0 isn't plain r²SCAN's, whose self-interaction tends to spread a carrier. The trapped electron's energy is taken from its orbital, as calculated in the same structure without that carrier. Not all of that study's levels are settled.", "At a charge of +1, its nearest As (at first 1.76 Å away) moves about 0.15 Å inwards, and its 3 nearest Mg (at first 2.07 to 2.10 Å away) move by 0.1 to 0.4 Å outwards. At a charge of 0, with one unpaired electron and 50% of the atoms' spin on one As, two Mg and one N, its nearest As (at first 1.76 Å away) moves about 0.05 Å inwards, and its 3 nearest Mg (at first 2.07 to 2.10 Å away) move about 0.05 Å outwards.", "At a charge of +2, HSE06 leaves a force of 0.8 eV/Å, net of any in the perfect cell, on an atom of a localised state that misses being stable by 0.05 eV, so that state might gain up to some tenths of an eV by relaxing. With self-interaction taken out, the study in r²SCAN traps an electron 0.81 eV from the conduction-band bottom, at a charge of 0. Methods can differ by half an eV or more on such a carrier, even on one structure.", "The study in r²SCAN has these doubts, which the hybrid hasn't tested. A separate search, for the crystal's doping limits, found this defect lower, with a formation energy at the valence-band top of 4.47 eV at a charge of −1, 9.17 eV at −2 and 14.05 eV at −3, though perhaps on another site. So a stable charge or a level may be missing or wrong here.", "HSE06 often makes so wide a gap too narrow, by a few tenths of an eV or, in the widest, by over 2 eV, so levels may lie further from one edge or both than is given, and one just inside the true gap may be missed."]}, "run_times": {"this_property": ["Our DFT code, r²SCAN single point (12 atoms, 72 k-points): 6 s on 4 vCPUs (Intel Xeon 6975P-C).", "Our DFT code, HSE06 single point with band energies (12 atoms, 36 k-points, bands at 3 k-points): 38 s on 16 vCPUs (Intel Xeon).", "Our DFT code, r²SCAN single point with band energies (12 atoms, 126 k-points, bands at 4 k-points): 8 s on 4 vCPUs (AMD EPYC 9R14).", "Our DFT code, r²SCAN DFPT Γ-point phonons, permittivity and Born charges with their ground state (12 atoms, 72 k-points, further k-points of its own for the field's response): 28 s on 16 vCPUs (AMD EPYC).", "pydefect, finite-size charge corrections, 20 runs: 2 to 3 s each on 4 vCPUs, summing to 46 s.", "Its runs, timed or not, include those on the perfect crystal, and the semilocal search for the defect's structures."]}}